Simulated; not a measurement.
{"formula": "YVSeS3", "space_group": "P-1", "property": "spin–orbit splittings at the band edges", "method": {"name": "r²SCAN with spin–orbit coupling", "program": "dft", "known_error": "In our tests on 11 semiconductors with no atom heavier than tellurium, r²SCAN's split-off energies were typically 5% under the measured ones (in Carrier and Wei, arXiv:cond-mat/0403409), while its gaps are usually too narrow, and its spin splittings have had only one test against measurement (Sakano et al., arXiv:1205.3005)."}, "notes": ["The bands, and so the gap, were made self-consistent with spin–orbit coupling, with no atom moved.", "The crystal has an inversion, which with time reversal keeps every level twofold, so no band's spins are split.", "Coordinates of k are in the reciprocal axes of the conventional cell.", "The remaining notes are on the crystal's structure and ground state.", "The gap in r²SCAN+rVV10 is typically 20 to 30% too narrow, by our tests."], "values": {"r²SCAN_gap_without_the_coupling_eV": 1.16, "r²SCAN_gap_with_the_coupling_eV": 1.16, "valence_top_at": "near k = (0.32, 0.04, 0.27)", "conduction_bottom_at": "Γ", "valence_spin_splitting_meV": 0, "valence_spin_splitting_coefficient_α_eV_Å": 0, "conduction_spin_splitting_meV": 0, "conduction_spin_splitting_coefficient_α_eV_Å": 0}, "structure": {"cell": {"a": 6.538, "b": 6.71, "c": 6.998, "alpha": 86.5, "beta": 91.49, "gamma": 80.67}, "sites": [["Y", "2i", 0.2044, 0.2006, 0.0601], ["V", "2i", 0.2901, 0.7622, 0.8039], ["Se", "2i", 0.4466, 0.2572, 0.3941], ["S", "2i", 0.0664, 0.0321, 0.7396], ["S", "2i", 0.1043, 0.5243, 0.7812], ["S", "2i", 0.4058, 0.7822, 0.0906]], "relaxed_in": "r²SCAN+rVV10", "starting_structure": "a calculated one from the Open Quantum Materials Database"}, "ground_state": {"method": "r²SCAN+rVV10", "program": "dft", "energy_above_hull_meV_per_atom": 132, "magnetic_order": "none"}, "notes_on_the_results": {"notes": ["Without the coupling, neither edge is a threefold level that lies clear of the other bands, so no split-off energy is given."]}, "run_times": {"this_property": ["r²SCAN single point (12 atoms, 36 k-points): 12 s on 4 vCPUs (AMD EPYC).", "r²SCAN single point (12 atoms, 144 k-points): 11 s on 16 vCPUs (AMD EPYC).", "r²SCAN single point with band energies, 2 runs (12 atoms, 36 k-points): 7 s (bands at 125 k-points) and 8 s (bands at 46 k-points) on 16 vCPUs (AMD EPYC).", "r²SCAN single point with band energies (12 atoms, 36 k-points, bands at 15 k-points): 14 s on 4 vCPUs (AMD EPYC).", "r²SCAN+SOC single point with band energies (12 atoms, 36 k-points, with a search for the band edges over many further k-points): 15 s on 16 vCPUs (AMD EPYC).", "Together these used 13 vCPU-minutes."]}}